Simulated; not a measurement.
{"formula": "Bi2Ti3(PO4)6", "space_group": "R3", "property": "elastic stiffness", "method": {"name": "r²SCAN, from the stresses under strains of about 1% with the atoms relaxed, at 0 K", "program": "dft", "known_error": "In our tests of r²SCAN on semiconductors and insulators without moments, the bulk modulus was typically 6% from the measured one (167 crystals), and the shear modulus 4%, mostly too high (57)."}, "notes": ["The constants are the independent ones, in Voigt's notation, with x along a and y in the plane of a and b.", "The first three moduli are a polycrystal's, as Hill's means of Reuss's and Voigt's bounds, and they give the sound speeds and the Debye temperature. The hydrostatic bulk modulus is a single crystal's, in the limit of zero pressure. The minimum conductivity is Cahill's estimate of what vibrations alone would carry in the same solid fully disordered, at high temperature, and isn't the crystal's.", "An elastically stable crystal can still have unstable vibrations.", "The values leave out spin–orbit coupling."], "values": {"bulk_modulus_GPa": 59.8, "shear_modulus_GPa": 32.9, "young_modulus_GPa": 83.3, "poisson_ratio": 0.27, "elastically_stable": true, "elastic_constants_GPa": {"C11": 97.7, "C12": 25.8, "C13": 49.0, "C33": 100, "C44": 38.8, "C14": 7.0, "C15": 0.9}, "density_g_per_cm3": 4.08, "hydrostatic_bulk_modulus_GPa": 59.2, "bulk_modulus_bounds_GPa": [59.2, 60.4], "shear_modulus_bounds_GPa": [31.5, 34.2], "universal_anisotropy_index": 0.44, "bulk_over_shear_modulus": 1.82, "young_moduli_along_x_y_z_GPa": [72.4, 72.4, 61.5], "linear_compressibilities_along_x_y_z_per_TPa": [6.77, 6.77, 3.36], "longitudinal_sound_speed_km_per_s": 5.04, "transverse_sound_speed_km_per_s": 2.84, "mean_sound_speed_km_per_s": 3.16, "debye_temperature_K": 398, "minimum_lattice_thermal_conductivity_W_per_m_K": 1.1}, "structure": {"cell": {"a": 8.387, "c": 22.647}, "sites": [["Bi", "3a", 0, 0, -0.0007], ["Bi", "3a", 0, 0, 0.4687], ["Ti", "3a", 0, 0, 0.1552], ["Ti", "3a", 0, 0, 0.6375], ["Ti", "3a", 0, 0, 0.838], ["P", "9b", -0.0013, 0.3528, 0.5791], ["P", "9b", 0.0187, 0.7263, 0.742], ["O", "9b", 0.0073, 0.4535, 0.635], ["O", "9b", 0.0215, 0.8372, 0.0811], ["O", "9b", 0.0454, 0.826, 0.6832], ["O", "9b", 0.078, 0.8665, 0.7912], ["O", "9b", 0.0863, 0.8489, 0.4156], ["O", "9b", 0.1544, 0.4741, 0.8646], ["O", "9b", 0.1852, 0.46, 0.2531], ["O", "9b", 0.1926, 0.4471, 0.5516]], "relaxed_in": "r²SCAN", "starting_structure": "a calculated one from the Alexandria database"}, "ground_state": {"method": "r²SCAN", "program": "dft", "energy_above_hull_meV_per_atom": 66, "magnetic_order": "none"}, "notes_on_the_results": {"notes": ["The remaining notes are on the crystal's structure and ground state.", "Without spin–orbit coupling, a wide gap in r²SCAN of an oxide of Bi is typically within about 10% of the measured edge of absorption."]}, "run_times": {"this_property": ["r²SCAN relaxation in a fixed cell for the elastic constants, 5 runs (35 atoms, 50 k-points): from 31 s (4 steps) to 2.8 min (7 steps) on 16 vCPUs (Intel Xeon), summing to 9.5 min."]}}